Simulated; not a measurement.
{"material": "amorphous SiO₂/largely crystalline HfO₂ with an oxide layer of 75% Zr and 25% Hg", "family": "dipole layers between amorphous silica and largely crystalline hafnia", "design": {"dopant": "Zr", "codopant": "Hg", "share": 25}, "added_cations_1e14_per_cm2": {"Hg": 1.81, "Zr": 5.44}, "method": "Learned potentials made this structure. NEP89 quenched the two films, and PET-MAD relaxed them, and then, with every mass set to 25 u, melted the middle of the stack at 5000 K, held it at 3200 K for 4.5 ps, cooled it to 1400 K in 9 ps and then to 100 K, and relaxed it. r²SCAN at 500 eV (PAW, Γ point, dipole correction) then relaxed it for up to 12 steps, towards 0.12 eV/Å. Atoms tagged 0 stayed where the potentials put them, and those tagged 2 moved as one body. The undoped stacks' and crystalline oxides' values were calculated beforehand in the DFT code, with the same PAW files. A threshold shift is the vacuum step of a blank, which is the same stack with a layer of HfO₂, less this stack's.", "check_against_measurements": "This method missed its check: for six elements, differences between mean shifts were 0.32 V off, where 0.25 was allowed and predicting no change gives 0.44. That supports a large change's direction, and not its size. The other quantities are unchecked. No measured shift was compared for Hg. No measured shift was compared for Zr.", "limits": "There is no silicon channel, gate metal or fixed charge, and the layer was put at the interface by hand. The potentials have no explicit long-range electrostatics. PET-MAD's energies favour large dipoles more than r²SCAN's do, so it probably exaggerates differences between layers. The slab's free faces can set its gap. The melt's height is fixed by an assumed volume for each oxide, which the added thickness mostly repeats.", "note": "This is one small glass. Its step scatters from glass to glass by 0.6 to 1.2 V, depending on the layer, so only the mean of many is a prediction. A state's shares are as the DFT code divides it among the atoms, and another division would give other shares.", "zero_of_the_shifts": "The blank only adds HfO₂ to HfO₂, which should shift nothing, yet its vacuum step lies 0.26 ± 0.05 V from that of the stack with no layer, for an unknown cause. So the zero of these shifts is unsure by about that much, and those from the blank were mostly more negative than the measured ones.", "threshold_shift_of_all_cells_V": {"mean": -0.465, "standard_error": 0.078, "cells": 104, "mean_from_the_stack_with_no_layer": -0.166}, "r2SCAN": {"vacuum_step_hafnia_less_silica_eV": -0.058, "slab_gap_eV": 1.524, "highest_filled_state_shares": {"O": 0.95, "Si": 0.0, "Hf": 0.05, "Zr": 0.0, "Hg": 0.0}, "lowest_empty_state_shares": {"O": 0.4, "Si": 0.03, "Hf": 0.0, "Zr": 0.01, "Hg": 0.56}, "threshold_shift_V": -1.619, "largest_force_left_eV_per_angstrom": 1.082, "dopants": {"Hg": {"effective_coordination_number": 3.25, "oxygen_bond_angstrom": 2.177, "share_of_its_oxygens_on_Si": 0.86, "share_of_its_oxygens_on_Hf": 0.14}, "Zr": {"effective_coordination_number": 5.09, "oxygen_bond_angstrom": 2.073, "share_of_its_oxygens_on_Si": 0.32, "share_of_its_oxygens_on_Hf": 0.71}}, "Si_O_Si_bridges": 42, "oxygens_on_one_Si": 12, "O_O_bonds": 0}, "structure_from_the_learned_potentials": {"cell_angstrom": [10.5, 10.5, 29.0], "elements": "O O O O Si O O Si Si Si O O Si O O O O Si Si O O O O O Si Si O Si O O O O O Si Si Si O Si Si Si Si O O O O O O Si O O O O O O O O O O Si Si Si O O Si O O Si O O O Si O O O Hf O O Hf O O O Hf O O Hf O Hf Hf O O O O Hf Hf Hf O O O Hf Hf O O O O O O O Hf Hf Hf Hf O O Hf Hf O O O O Hf O O Hf Hf O Hf O Hf O O O Hf O O O O O O Hf O O O O O O Zr O O Zr Zr Hg O O O O O Zr Zr O O Hg O Zr O O O", "tags": "0100101111100111011011101001101010000000011100100110101000010000011011102121121212222122211211122112222222111111122211111211211212121212222212111111111111111111111111", "positions_angstrom": [[6.782, 2.084, 7.345], [8.951, 8.544, 10.675], [2.41, 1.189, 8.143], [6.141, 0.869, 5.106], [1.582, 6.68, 15.561], [6.708, 7.78, 6.374], [0.893, 10.196, 19.02], [9.763, 3.324, 11.968], [9.575, 4.63, 9.39], [5.632, 9.097, 12.757], [2.816, 2.69, 11.684], [4.824, 8.987, 5.226], [7.979, 6.825, 6.792], [5.456, 2.524, 11.706], [4.546, 6.1, 9.862], [10.434, 3.872, 10.557], [10.348, 5.186, 8.027], [2.568, 0.374, 9.566], [8.357, 7.339, 9.739], [9.706, 1.882, 7.748], [1.531, 0.627, 10.797], [7.073, 5.873, 15.02], [9.147, 5.995, 10.117], [5.014, 4.557, 7.543], [7.968, 2.263, 10.165], [10.426, 5.354, 6.412], [1.465, 5.712, 5.96], [1.719, 1.576, 12.128], [2.264, 9.342, 9.103], [2.702, 5.34, 8.238], [8.28, 3.606, 9.245], [10.083, 3.88, 5.855], [8.227, 2.718, 11.705], [9.359, 0.531, 8.582], [7.016, 2.098, 5.732], [4.957, 0.007, 5.834], [5.346, 5.989, 5.284], [6.513, 0.741, 8.202], [1.21, 9.049, 7.866], [5.143, 7.518, 5.894], [9.977, 2.309, 6.201], [4.988, 8.344, 11.449], [0.265, 1.03, 15.265], [0.274, 2.193, 12.496], [9.336, 6.486, 5.917], [7.905, 10.429, 8.221], [3.995, 0.902, 10.123], [2.366, 6.455, 7.111], [0.948, 1.643, 5.866], [6.823, 7.092, 10.136], [6.604, 1.469, 9.691], [7.331, 5.355, 6.981], [8.782, 4.049, 15.835], [8.602, 1.874, 5.392], [4.098, 3.501, 9.619], [1.222, 7.476, 7.656], [6.362, 3.542, 5.332], [3.753, 7.246, 6.757], [2.174, 0.802, 6.546], [5.467, 6.83, 10.995], [5.979, 4.816, 6.262], [10.334, 9.829, 8.141], [5.356, 10.391, 7.431], [4.13, 4.898, 8.859], [1.809, 9.721, 6.518], [0.506, 6.395, 14.42], [4.164, 2.412, 10.8], [3.577, 0.885, 5.726], [9.186, 1.138, 10.053], [4.971, 3.833, 13.986], [8.692, 8.558, 12.315], [8.545, 7.534, 8.112], [7.616, 5.604, 22.068], [4.49, 1.484, 15.239], [2.364, 6.723, 22.364], [2.201, 6.53, 20.308], [5.517, 5.993, 12.361], [9.366, 1.471, 22.366], [9.293, 1.504, 20.237], [7.614, 8.13, 21.876], [7.111, 1.838, 15.124], [4.114, 4.139, 23.465], [4.106, 2.882, 21.881], [5.864, 8.095, 23.827], [2.364, 1.474, 22.366], [4.136, 4.836, 19.087], [5.866, 6.721, 22.359], [4.113, 9.388, 23.462], [2.367, 5.289, 23.894], [3.127, 6.192, 15.202], [8.427, 8.734, 18.903], [0.611, 8.129, 21.878], [5.825, 1.451, 16.773], [9.131, 2.044, 16.197], [4.095, 2.926, 19.71], [5.867, 5.287, 23.888], [0.612, 2.88, 21.883], [6.784, 7.012, 17.57], [7.824, 2.908, 19.717], [5.865, 1.472, 22.364], [9.365, 2.844, 23.836], [2.362, 8.096, 23.834], [5.864, 0.036, 23.891], [2.365, 0.038, 23.892], [4.114, 0.357, 22.072], [7.614, 2.879, 21.88], [5.928, 2.103, 20.197], [10.233, 8.855, 19.867], [7.67, 6.659, 19.396], [0.561, 2.43, 19.494], [3.955, 7.035, 19.607], [2.834, 10.396, 16.578], [8.909, 7.978, 15.582], [0.614, 9.385, 23.463], [7.615, 9.384, 23.461], [9.365, 0.034, 23.893], [3.579, 8.979, 19.276], [2.431, 1.845, 20.214], [7.102, 4.694, 19.069], [10.198, 9.48, 15.105], [9.008, 5.885, 17.858], [7.615, 0.355, 22.074], [7.268, 4.985, 16.908], [3.246, 4.884, 17.178], [9.364, 8.093, 23.831], [2.208, 9.001, 17.96], [4.39, 2.256, 17.893], [7.616, 4.138, 23.461], [5.882, 6.879, 20.274], [9.363, 5.287, 23.89], [6.075, 10.01, 16.968], [0.615, 4.136, 23.467], [1.25, 5.766, 16.882], [5.863, 2.847, 23.832], [9.526, 4.399, 13.1], [0.615, 0.353, 22.073], [0.616, 5.602, 22.074], [2.363, 2.846, 23.838], [9.366, 6.72, 22.361], [4.106, 8.132, 21.878], [9.518, 6.793, 20.284], [4.113, 5.606, 22.073], [1.678, 4.048, 18.754], [9.8, 9.383, 13.182], [9.697, 3.995, 19.69], [2.331, 1.586, 15.418], [5.222, 4.824, 16.501], [8.648, 7.034, 12.806], [7.679, 8.793, 17.005], [5.123, 5.695, 14.367], [4.079, 9.282, 15.334], [0.636, 7.754, 18.561], [5.121, 0.073, 13.062], [3.319, 7.016, 17.707], [2.463, 3.395, 16.006], [10.373, 2.151, 17.672], [9.073, 5.857, 14.318], [5.686, 2.007, 13.635], [5.222, 8.137, 14.089], [7.499, 2.4, 17.692], [1.812, 6.891, 11.632], [8.826, 10.412, 16.35], [0.308, 5.616, 18.815], [7.245, 9.227, 12.603], [1.367, 8.328, 15.862], [2.286, 0.933, 13.495]]}, "structure_after_r2SCAN": {"cell_angstrom": [10.5, 10.5, 29.0], "elements": "O O O O Si O O Si Si Si O O Si O O O O Si Si O O O O O Si Si O Si O O O O O Si Si Si O Si Si Si Si O O O O O O Si O O O O O O O O O O Si Si Si O O Si O O Si O O O Si O O O Hf O O Hf O O O Hf O O Hf O Hf Hf O O O O Hf Hf Hf O O O Hf Hf O O O O O O O Hf Hf Hf Hf O O Hf Hf O O O O Hf O O Hf Hf O Hf O Hf O O O Hf O O O O O O Hf O O O O O O Zr O O Zr Zr Hg O O O O O Zr Zr O O Hg O Zr O O O", "tags": "0100101111100111011011101001101010000000011100100110101000010000011011102121121212222122211211122112222222111111122211111211211212121212222212111111111111111111111111", "positions_angstrom": [[6.782, 2.084, 7.345], [8.967, 8.52, 10.694], [2.41, 1.189, 8.143], [6.141, 0.869, 5.106], [1.606, 6.781, 15.269], [6.708, 7.78, 6.374], [0.842, 10.174, 18.892], [9.707, 3.359, 12.076], [9.567, 4.665, 9.367], [5.582, 9.107, 12.703], [2.778, 2.686, 11.661], [4.824, 8.987, 5.226], [7.979, 6.825, 6.792], [5.451, 2.586, 11.609], [4.53, 6.099, 9.85], [10.465, 4.071, 10.666], [10.348, 5.186, 8.027], [2.548, 0.371, 9.558], [8.336, 7.39, 9.714], [9.706, 1.882, 7.748], [1.463, 0.654, 10.74], [7.051, 5.964, 14.958], [9.204, 6.061, 10.107], [5.014, 4.557, 7.543], [7.956, 2.259, 10.184], [10.426, 5.354, 6.412], [1.465, 5.712, 5.96], [1.68, 1.56, 12.087], [2.259, 9.332, 9.106], [2.702, 5.34, 8.238], [8.322, 3.622, 9.292], [10.083, 3.88, 5.855], [8.222, 2.763, 11.717], [9.359, 0.531, 8.582], [7.016, 2.098, 5.732], [4.957, 0.007, 5.834], [5.346, 5.989, 5.284], [6.513, 0.741, 8.202], [1.21, 9.049, 7.866], [5.143, 7.518, 5.894], [9.977, 2.309, 6.201], [4.951, 8.382, 11.363], [0.187, 1.126, 15.138], [0.256, 2.241, 12.472], [9.336, 6.486, 5.917], [7.905, 10.429, 8.221], [3.967, 0.892, 10.132], [2.366, 6.455, 7.111], [0.948, 1.643, 5.866], [6.814, 7.096, 10.07], [6.611, 1.475, 9.687], [7.331, 5.355, 6.981], [8.703, 4.131, 15.724], [8.602, 1.874, 5.392], [4.014, 3.482, 9.568], [1.222, 7.476, 7.656], [6.362, 3.542, 5.332], [3.753, 7.246, 6.757], [2.174, 0.802, 6.546], [5.455, 6.871, 10.948], [5.979, 4.816, 6.262], [10.334, 9.829, 8.141], [5.356, 10.391, 7.431], [4.13, 4.898, 8.859], [1.809, 9.721, 6.518], [0.659, 6.619, 13.912], [4.128, 2.419, 10.768], [3.577, 0.885, 5.726], [9.183, 1.163, 10.054], [4.952, 3.9, 13.867], [8.676, 8.51, 12.335], [8.545, 7.534, 8.112], [7.427, 5.705, 21.88], [4.398, 1.523, 15.105], [2.175, 6.824, 22.176], [1.982, 6.704, 20.104], [5.586, 6.061, 12.308], [9.177, 1.573, 22.178], [9.119, 1.662, 20.04], [7.425, 8.232, 21.688], [7.023, 1.918, 15.033], [3.925, 4.241, 23.276], [3.917, 2.984, 21.693], [5.675, 8.197, 23.639], [2.175, 1.576, 22.178], [3.953, 4.859, 18.938], [5.677, 6.823, 22.171], [3.924, 9.49, 23.274], [2.178, 5.39, 23.706], [3.113, 6.264, 14.934], [8.291, 8.857, 18.73], [0.422, 8.231, 21.69], [5.687, 1.559, 16.677], [9.039, 2.081, 16.054], [3.954, 2.966, 19.548], [5.678, 5.389, 23.7], [0.423, 2.982, 21.695], [6.593, 7.137, 17.43], [7.658, 3.038, 19.6], [5.676, 1.573, 22.176], [9.176, 2.946, 23.648], [2.173, 8.198, 23.646], [5.675, 0.137, 23.703], [2.176, 0.139, 23.704], [3.925, 0.458, 21.884], [7.425, 2.981, 21.692], [5.777, 2.158, 19.959], [10.134, 8.879, 19.706], [7.461, 6.84, 19.262], [0.38, 2.636, 19.375], [3.774, 7.009, 19.414], [2.716, 10.447, 16.461], [8.969, 7.969, 15.47], [0.425, 9.486, 23.275], [7.426, 9.486, 23.273], [9.176, 0.136, 23.705], [3.581, 8.947, 18.933], [2.239, 1.986, 20.0], [6.951, 4.845, 18.959], [10.183, 9.582, 15.006], [8.8, 6.008, 17.569], [7.426, 0.456, 21.886], [7.083, 4.937, 16.894], [3.058, 4.884, 17.032], [9.175, 8.194, 23.642], [2.081, 9.006, 17.78], [4.153, 2.367, 17.662], [7.427, 4.239, 23.273], [5.689, 6.96, 20.096], [9.174, 5.388, 23.702], [6.014, 10.13, 16.808], [0.426, 4.238, 23.279], [0.936, 5.806, 16.378], [5.674, 2.949, 23.644], [9.545, 4.499, 13.164], [0.426, 0.455, 21.885], [0.428, 5.703, 21.886], [2.174, 2.948, 23.65], [9.178, 6.822, 22.173], [3.917, 8.233, 21.69], [9.358, 6.873, 20.061], [3.925, 5.707, 21.885], [1.462, 4.221, 18.445], [9.761, 9.429, 13.101], [9.524, 4.173, 19.475], [2.262, 1.64, 15.321], [5.095, 4.895, 16.377], [8.777, 6.978, 12.842], [7.563, 8.848, 16.862], [5.092, 5.74, 14.295], [3.97, 9.341, 15.231], [0.413, 7.823, 18.253], [5.173, 0.12, 12.927], [3.004, 6.911, 17.506], [2.339, 3.484, 15.729], [10.185, 2.186, 17.569], [9.027, 5.951, 14.665], [5.622, 2.072, 13.561], [5.164, 8.2, 14.044], [7.297, 2.66, 17.508], [0.333, 6.04, 11.935], [8.734, 10.448, 16.154], [0.086, 5.761, 18.523], [7.2, 9.063, 12.582], [1.341, 8.39, 15.618], [2.222, 0.862, 13.422]]}, "run_times": ["melt and quench of 2 cells with the learned potential PET-MAD, 64 runs (166 atoms): 2,075 to 6,027 s each on 4 vCPUs (AMD EPYC, Intel Xeon).", "r²SCAN relaxation, 120 runs (166 atoms): 161 to 1,134 s each on 16 vCPUs (AMD EPYC, Intel Xeon).", "HSE06 single point, 3 runs (166 atoms): 475 to 554 s each on 16 vCPUs (AMD EPYC)."]}